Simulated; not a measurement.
{"step": "CH2CHCH* → C2H2* + CH2*", "face": "CoSi₂(111)", "about": "Part of a network of reactions for the thermal atomic layer deposition of CoSi2 on itself. The slab was cut from the crystal at rev-vdW-DF2's lattice (a = 5.349 Å), and is 10.7 Å thick, with its lowest 50% of atoms held and Si outermost. In rev-vdW-DF2 it had the lowest surface energy of 18 endings of 9 low-index faces that aren't polar, each in its smallest cell, at chemical potentials midway between those of the film's equilibria with its two neighbouring solids. In rev-vdW-DF2's tests of this slab with Cl, CO and an adatom, a finer k-mesh than the energies' moved an energy of adsorption by up to 0.02 eV (1.6%), a wider cell (where the site was the same) by 0.01 eV (1.2%), and more held layers by 0.09 eV (7.5%), where the percentages are of those energies' mean size.", "method": "Plane-wave PAW DFT in our DFT code. rev-vdW-DF2 made the structures and vibrations, from starts that learned potentials proposed, and r²SCAN+rVV10, optB88-vdW and RPBE are single points on those structures. optB88-vdW is close kin to rev-vdW-DF2, so their agreement shows little, and RPBE has no dispersion, so it binds large fragments too weakly. A star marks what is adsorbed. Each fragment is alone in its cell on a clean face, where a film that grows is crowded and rough. Energies are electronic, with no zero-point energy unless they say so. The slab is Co36Si72, with its lowest 54 atoms held, in a cell of 1.12 nm² by 27.5 Å, with a dipole correction. Its k-mesh is 2×2 shifted for structures and 3×3 shifted for energies, which are extrapolated from a Gaussian smearing of 0.2 eV. Each energy had a search for lower electronic states. rev-vdW-DF2's also tested for a magnet, and the other methods have spin only where it found one. Wavenumbers are with the slab held still, so by the reduced mass the stretch of a bond to one of its atoms is too low, by up to about half where that atom is much the lighter. Reactants and products are each at their lowest found, and apart, from runs that aren't among those timed here. Atoms count as bonded within 1.22 times the sum of their covalent radii plus 0.1 Å, and hollows of different stacking aren't told apart.", "search": "The learned potential PET-MAD began 18 scans and 40 guesses with the bonds half made, and refined the lowest, which it also tried at 24 other places. Another learned potential climbed from 32 copies of the lowest tops. DFT tried 1 of the lowest paths, and a lower one may exist. Moves between sites and conformers are taken to be faster than the step. One calculator jumped between all these structures, which is the likely cause of any warning on its trajectory's energy.", "known_errors": ["Against 15 barriers of small molecules on Ru, Rh, Ir and NiAl, derived from measurements (three are those of functionals that match molecular beams, one of them RPBE), the mean absolute error was 0.41 eV (46% of the mean size) in rev-vdW-DF2, 0.50 (55%) in r²SCAN+rVV10, 0.35 (39%) in optB88-vdW and 0.16 (18%) in RPBE. On average rev-vdW-DF2 put the 7 from the gas 0.56 eV (77%) too low, the 5 splittings on the surface 0.29 eV (31%) too low and the 3 recombinations 0.28 eV (22%) too high. In rev-vdW-DF2, 29 differences between them of over 0.2 eV (0.87 on average) were 58% off, and 86% had the right sign. So rev-vdW-DF2 missed our pass mark (0.2 eV and 25%, with differences under 50% off and 85% right in sign). RPBE met it. Trends between faces are barely tested. No measured case had a halogen, a precursor or a large ligand, or was on Mo or a silicide.", "A random 162 steps were searched again on PET-MAD alone, about three times as hard and from another seed. In rev-vdW-DF2 its top was over 0.1 eV lower (about 14% of a typical barrier) in 24, and that much higher in 11. Only 10 of the lower ones were converged saddles that lead to the products, and those were at most 0.5 eV lower.", "As a test of the program alone, VASP made r²SCAN+rVV10 single points on the same structures for 1099 steps of smaller fragments without spin. Its barriers differed from our DFT code's by a mean 0.004 eV (0.6% of their mean size), and by at most 0.03."], "outcome": "The top is a saddle that was converged on DFT's forces, with a negative curvature along its mode. DFT relaxations from its two sides gave the structures before and after it. Those could stop at 0.05 eV/Å, so either may be a shelf and no true minimum.", "top_above_the_reactants_eV": {"rev-vdW-DF2": 0.96, "r²SCAN+rVV10": 0.92, "optB88-vdW": 1.01, "RPBE": 1.0, "range": "0.09 eV, 9% of their mean size (0.09 eV without RPBE)"}, "reaction_energy_eV": {"rev-vdW-DF2": 0.05, "r²SCAN+rVV10": -0.03, "optB88-vdW": 0.05, "RPBE": 0.08, "range": "0.11 eV, of values near zero (0.08 eV without RPBE)", "signs": "too near zero to tell"}, "rates": {"about": "By transition-state theory, at kT/h over the highest in free energy of the top and the two sides, with no tunnelling, diffusion or count of equivalent paths. Where two fragments meet, a constant is per site, and is to be multiplied by both coverages. The adsorbate's atoms vibrate harmonically on a rigid slab, with imaginary modes and those under 50 cm⁻¹ raised to that, which understates the entropy of what is loosely bound.", "°C": [200, 300, 400], "forward": {"rev-vdW-DF2_zero_point_change_to_the_top_eV": -0.1, "rev-vdW-DF2_prefactor_over_the_top_at_300_°C_per_s": "5.2e+12", "log10_rate_constant_per_s": {"rev-vdW-DF2": [3.4, 5.1, 6.3], "r²SCAN+rVV10": [3.9, 5.5, 6.6], "optB88-vdW": [2.9, 4.6, 5.9], "RPBE": [3.0, 4.8, 6.0], "range": [1.0, 0.9, 0.7], "range_without_RPBE": [1.0, 0.9, 0.7]}}, "backward": {"rev-vdW-DF2_zero_point_change_to_the_top_eV": -0.02, "rev-vdW-DF2_prefactor_over_the_top_at_300_°C_per_s": "4.5e+12", "log10_rate_constant_per_s": {"rev-vdW-DF2": [3.1, 4.8, 6.0], "r²SCAN+rVV10": [2.7, 4.4, 5.7], "optB88-vdW": [2.6, 4.4, 5.6], "RPBE": [3.0, 4.7, 5.9], "range": [0.5, 0.4, 0.4], "range_without_RPBE": [0.5, 0.4, 0.4]}}}, "in_rev-vdW-DF2": {"apart": {"CH2CHCH*": "C to 1 Co and 1 Si; C to 1 Co; C to 1 Si", "CH2*": "C to 1 Co and 1 Si", "C2H2*": "C to 1 Co and 1 Si (×2)"}, "along_the_path": {"before": {"eV_against_the_top_on_the_structures_mesh": -0.98, "parting_C3–C5_Å": 1.49, "bonded": "C to 1 Co and 1 Si; C to 1 Co; C to 1 Si"}, "top": {"eV_against_the_top_on_the_structures_mesh": 0.0, "parting_C3–C5_Å": 2.2, "bonded": "C to 1 Co and 1 Si (×3)"}, "after": {"eV_against_the_top_on_the_structures_mesh": -0.88, "parting_C3–C5_Å": 3.8, "bonded": "C to 1 Co and 1 Si (×3)"}}, "at_the_top": {"bonds_to_the_slab_Å": {"C1–Si(s)": [1.87], "C1–Co(s)": [2.06], "C3–Si(s)": [1.95], "C3–Co(s)": [2.04], "C5–Si(s)": [1.95], "C5–Co(s)": [2.05]}, "own_bonds_Å": {"C1–H2": 1.1, "C1–C3": 1.42, "C3–H4": 1.1, "C5–H6": 1.1, "C5–H7": 1.09}, "bader_charge_e": -1.83, "bader_charges_e": {"C1": -0.78, "H2": 0.05, "C3": -0.6, "H4": 0.07, "C5": -0.67, "H6": 0.05, "H7": 0.06}, "work_function_eV": {"clean": 5.15, "with_it": 4.61}, "d_band_centre_of_the_bonded_atoms_when_clean_eV": -1.26, "largest_move_of_a_slab_atom_Å": 0.19, "wavenumbers_cm-1": "238i 211 233 366 388 494 545 607 660 774 805 880 920 1063 1183 1219 1340 2963 2963 2995 3060", "structure_Å": "C1 0.00 0.00 1.33; H2 0.44 0.73 2.02; C3 -1.41 -0.05 1.32; H4 -1.97 0.55 2.06; C5 -2.41 -2.01 1.34; H6 -3.26 -1.91 2.03; H7 -1.51 -2.33 1.87; Co(s) -0.76 0.50 -0.53; Si(s) 1.20 -0.77 0.12; Si(s) -2.66 -0.66 -0.05; Co(s) -2.58 -2.87 -0.52"}}, "run_times": ["a search for a fragment's poses with the learned potential PET-MAD (115 atoms): 1,091 s on 16 vCPUs (AMD EPYC).", "a search for a step's saddles with the learned potential PET-MAD (115 atoms): 1,905 s on 16 vCPUs (AMD EPYC).", "rev-vdW-DF2 search for a saddle and its ends in our DFT code, with the learned potential PET-MAD choosing the steps (115 atoms): 787 s on 16 vCPUs (AMD EPYC).", "rev-vdW-DF2 relaxation of a slab in our DFT code (108 atoms): 32 s on 16 vCPUs (AMD EPYC).", "rev-vdW-DF2 single point on a slab in our DFT code, with a search for lower electronic states, 3 runs (108 to 115 atoms): 19 to 409 s each on 16 vCPUs (AMD EPYC).", "r²SCAN+rVV10 single point on a slab in our DFT code, with a search for lower electronic states, 2 runs (108 to 115 atoms): 115 to 172 s each on 16 vCPUs (AMD EPYC).", "optB88-vdW single point on a slab in our DFT code, with a search for lower electronic states, 2 runs (108 to 115 atoms): 45 to 84 s each on 16 vCPUs (AMD EPYC).", "RPBE single point on a slab in our DFT code, with a search for lower electronic states, 2 runs (108 to 115 atoms): 34 to 80 s each on 16 vCPUs (AMD EPYC).", "searches for saddles and their ends with a learned potential, and not DFT (115 atoms): 19 s on one shared H100.", "rev-vdW-DF2 force constants of an adsorbate by finite differences in our DFT code, 2 runs (115 atoms): 416 to 522 s each on 16 vCPUs (AMD EPYC)."]}